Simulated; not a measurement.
{"formula": "Rb2Li2PaS4", "space_group": "C2/m", "property": "effective masses", "method": {"name": "r²SCAN+rVV10 without spin–orbit coupling or phonons, as the bare bands' conductivity masses, averaged over each edge's carriers at 300 K", "program": "The DFT code and BoltzTraP2 26.3.1"}, "notes": ["A carrier's mass is the harmonic mean over directions.", "The distance to the next band is the least at one k-point, among the states within 0.1 eV of the edge.", "The masses are averaged over magnetic domains.", "The moments are held in their order, which a real crystal may have lost at 300 K. Another order, even of nearly the same energy, can halve or double a heavy mass.", "Values are capped at 50 mₑ. A heavier mass is only rough, and the interpolation's noise can make it far too light.", "In reality an actinide's 5f bands are much changed by spin–orbit coupling and by correlation, which are left out, so the figures for any edge that is made of them are only a rough guide.", "The remaining notes are on the crystal's structure and ground state.", "Few compounds of Pa have been made, so a missing competing phase is likelier than usual.", "A partly filled 5f shell has several states in r²SCAN, and a calculation can end in one that is up to 0.1 eV per atom above the lowest, with another gap and another ranking of the magnetic orders.", "r²SCAN puts the filled 5f levels of protactinium too high and the empty ones too low, so the real gap may be much wider than r²SCAN's.", "With spin–orbit coupling a gap in r²SCAN+rVV10 is usually too narrow, so it needn't be nearer the real one than the gap without.", "r²SCAN+rVV10 can choose the wrong magnetic order, or give one to a crystal that really has none."], "caution": "Some of these results are doubtful; see the notes after them.", "values": {"electron_mass_mₑ": 6.7, "electron_masses_by_direction_mₑ": {"along b": 3.0, "along c": 9.4, "normal to the bc plane": "over 50"}, "electron_density_of_states_mass_mₑ": 10, "effective_density_of_conduction_states_at_300_K_per_cm3": 8.3e+20, "distance_to_the_next_conduction_band_of_its_spin_eV": 0.1, "hole_mass_mₑ": "over 50", "hole_masses_by_direction_mₑ": {"along b": "over 50", "at 11° from the normal to the bc plane": "over 50", "at 11° from c": "over 50"}, "hole_density_of_states_mass_mₑ": 26, "effective_density_of_valence_states_at_300_K_per_cm3": 3.4e+21, "distance_to_the_next_valence_band_of_its_spin_eV": 2.13}, "structure": {"cell": {"a": 14.936, "b": 4.134, "c": 7.629, "beta": 109.72}, "sites": [["Rb", "4i", 0.139, 0, 0.5636], ["Li", "4i", 0.3176, 0, 0.0123], ["Pa", "2a", 0, 0, 0], ["S", "4i", 0.1937, 0, 0.1592], ["S", "4i", 0.4819, 0, 0.2278]], "relaxed_in": "r²SCAN+rVV10", "starting_structure": "a calculated one from the Alexandria database"}, "ground_state": {"method": "r²SCAN+rVV10", "program": "dft", "energy_above_hull_meV_per_atom": 0, "magnetic_order": "antiferromagnetic"}, "notes_on_the_results": {"notes": ["Electrons: 2.99 mₑ along b, 9.43 along c and 180 normal to the bc plane, with a harmonic mean of 6.73. Their density-of-states mass, with all bands and valleys, is 10.3 mₑ. At the edge's own wavevector, the next band of its spin lies 0.35 eV higher. Among the states within 0.1 eV of the edge, that vertical distance falls to about 0.10 eV.", "Holes: 300 mₑ along b, 770 at 11° from the normal to the bc plane and 2100 at 11° from c, with a harmonic mean of 590. Their density-of-states mass, with all bands and valleys, is 26.5 mₑ. At the edge's own wavevector, the next band of its spin lies 2.37 eV lower. Among the states within 0.1 eV of the edge, that vertical distance falls to about 2.13 eV.", "The gap of these bands, 0.82 eV, is well under HSE06's, 2.16, so their edges may be other states than the real ones, or have other shapes.", "The magnetic cell is twice as large as the crystal's primitive cell. That folds the bands, so the next band can be the same one, brought from another wavevector.", "The remaining notes are on the crystal's structure and ground state.", "The ground state's moments on protactinium are the spins alone, without the orbital moments that spin–orbit coupling brings. The real moments on protactinium, and their order, may be quite different, or they may vanish."], "on_the_method": {"known_error": "We have no test on magnets or on bands as narrow as its electrons' and holes', whose masses depend strongly on the functional, and whose real carriers often hop as small polarons."}}, "run_times": {"this_property": ["r²SCAN+rVV10 single point with band energies, 6 runs (18 atoms, 112 k-points, spin-polarised): from 35 s (bands at 2 k-points) to 93 s (bands at 320 k-points) on 16 vCPUs (AMD EPYC), summing to 6.4 min.", "BoltzTraP2, band interpolation and Boltzmann transport (18 atoms, 10 bands, 425 irreducible k-points): 9 s on 4 vCPUs (AMD EPYC).", "Together these used 1.7 vCPU-hours."]}}